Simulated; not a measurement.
{"formula": "TlMnNpCl6", "space_group": "P-31c", "property": "relaxed structure and formation energy", "method": {"name": "r²SCAN+U+rVV10 (U = 1.7 eV on Mn)", "program": "dft", "known_error": "On oxides and halides with a U in our tests, it missed measured formation enthalpies by 0.03 eV per atom and volumes by 2% on average."}, "notes": ["A learned potential took the relaxation's first steps, and DFT finished it. No distortion of lower symmetry was looked for, except any that an order of spins or orbitals brings, so the crystal may be unstable against one.", "The values with spin–orbit coupling rest on a further run, with no atom moved and the spins started along c. All the others leave it out. With Pa to Cm we haven't tested the coupling's effect on the formation energy against measurement, and it can differ much between functionals and between programs.", "The hull is built from a list of measured and predicted phases of these elements, in the same method. Most of those were relaxed by a learned potential and then loosely by DFT, which in a few left the potential's cell as it was.", "The energies of the metals with a U, and of O₂, F₂ and Cl₂, each have a shift that is fitted to measured formation enthalpies.", "The formation energy is relative to hcp Tl, Mn's fitted energy, α-Np and Cl₂'s fitted energy.", "Our list of phases has no other structure of this formula, so none was compared.", "A partly filled 5f shell has several states in r²SCAN, and a calculation can end in one that is up to 0.1 eV per atom above the lowest, with another gap and another ranking of the magnetic orders.", "The moments on neptunium are the spins alone, without the orbital moment, which opposes the spin and is usually as large or larger. The real moments on neptunium, and their order, may be quite different, or they may vanish.", "Neptunium has no stable isotope, so this crystal is radioactive.", "With spin–orbit coupling a gap in r²SCAN+U+rVV10 is usually too narrow, so it needn't be nearer the real one than the gap without.", "r²SCAN+U+rVV10 can choose the wrong magnetic order, or give one to a crystal that really has none."], "caution": "Some of these results are doubtful; see the notes after them.", "structure": {"cell": {"a": 6.922, "c": 13.164}, "sites": [["Tl", "2b", 0, 0, 0], ["Mn", "2c", "1/3", "2/3", 0.25], ["Np", "2d", "2/3", "1/3", 0.25], ["Cl", "12i", 0.0218, 0.3848, 0.1363]], "relaxed_in": "r²SCAN+U+rVV10 (U = 1.7 eV on Mn)", "before_relaxation": {"source": "a calculated one from the Alexandria database", "space_group": "P-31c", "cell": {"a": 6.947, "c": 13.935}, "sites": [["Tl", "2b", 0, 0, 0], ["Mn", "2c", "1/3", "2/3", 0.25], ["Np", "2d", "2/3", "1/3", 0.25], ["Cl", "12i", 0.021, 0.3818, 0.1438]]}}, "values": {"formation_energy_eV_per_atom": -1.829, "energy_above_hull_meV_per_atom": 82, "band_gap_eV": 1.88, "gap_is_direct": false, "least_direct_gap_eV": 1.9, "density_g_per_cm3": 4.31, "volume_Å3_per_atom": 30.35, "magnetic_order": "ferrimagnetic", "kind_of_order_is_decided_in_this_method": true, "net_moment_μB_per_formula_unit": 1.0, "formation_energy_with_spin_orbit_eV_per_atom": -1.781, "band_gap_with_spin_orbit_eV": 1.71, "dimensions_of_bonding": 3, "is_polar": false, "nearest_neighbours_Å": {"Mn–Cl": 2.55, "Np–Cl": 2.74, "Tl–Cl": 3.15}, "neighbours": {"Tl": "6 Cl at 3.15 Å [TlCl₆ octahedron]", "Mn": "6 Cl at 2.55 Å [MnCl₆ octahedron, angles 86 to 97°]", "Np": "6 Cl at 2.74 Å [NpCl₆ octahedron, angles 78 to 97°]", "Cl": "1 Mn at 2.55 Å, 1 Np at 2.74 Å and 1 Tl at 3.15 Å"}, "shortest_distances_of_other_pairs_Å": {"Mn–Np": 4.0}, "lowest_mixture_of_other_formulas": [{"formula": "TlMnCl3", "space_group": "Pnma", "share_of_atoms": 0.556, "formation_energy_eV_per_atom": -1.48, "structure_is_from": "the Materials Project"}, {"formula": "NpCl3", "space_group": "P6_3/m", "share_of_atoms": 0.444, "formation_energy_eV_per_atom": -2.449, "structure_is_from": "the Materials Project"}], "energy_above_that_mixture_meV_per_atom": 82}, "notes_on_the_results": {"notes": ["Through its 6 Cl, Tl shares corners with 6 Mn and 6 Np. Through its 6 Cl, Mn shares edges with 3 Np, and corners with 6 Tl. Through its 6 Cl, Np shares edges with 3 Mn, and corners with 6 Tl.", "A distortion to a lower symmetry strains the crystal by up to 1.2% and shifts atoms by up to 0.06 Å, which is averaged out in the structure that is given.", "Occupations of the d shells' natural orbitals, out of 1 for each spin, with U = 1.7 eV on Mn: Mn, majority 1.00 × 3, 0.99 × 2 and minority 0.09 × 2, 0.03 × 2, 0.02.", "The band gap is indirect, from a point near k = (0.17, −0.06, 0.11) to a point near k = (0.5, −0.22, 0.22). Both edges of the gap belong to the minority spin. The least direct gap within one spin lies at a point near k = (0.33, −0.16, 0.1). r²SCAN puts the filled 5f levels of neptunium too high and the empty ones too low, so the real gap may be much wider than r²SCAN's, as it was by 1.5 to 2 eV in our tests of three dioxides. Here k is in the reciprocal axes of the conventional cell."]}, "run_times": {"relaxation_and_ground_state": ["The learned potential PET-OMat, first guess at the structure, which DFT may not use (18 atoms): 8 s on 4 vCPUs (AMD EPYC).", "r²SCAN+U+rVV10 single point, 6 runs (18 atoms, 32 k-points, spin-polarised): from 1.8 min (light settings) to 3.6 min on 4 vCPUs (Intel Xeon), summing to 15 min.", "r²SCAN+U+rVV10 single point, 13 runs (spin-polarised): from 40 s to 4.3 min (both of those: 36 atoms, 16 k-points, light settings) on 16 vCPUs, summing to 28 min.", "r²SCAN+U+rVV10 relaxation, 7 runs (spin-polarised): from 71 s (18 atoms, 32 k-points, 2 steps) to 40 min (36 atoms, 48 k-points, 6 steps) on 16 vCPUs (Intel Xeon), summing to 82 min.", "r²SCAN+U+rVV10 single point with band energies, 3 runs (18 atoms, spin-polarised): from 94 s (12 k-points, bands at 20 k-points) to 7.5 min (96 k-points, bands at 92 k-points) on 16 vCPUs (Intel Xeon), summing to 14 min.", "r²SCAN+U+rVV10+SOC single point with band energies, 2 runs (18 atoms, 12 k-points): 24 min (bands at 20 k-points) and 75 min (with a search for the band edges over many further k-points) on 16 vCPUs (Intel Xeon).", "Together these used 60 vCPU-hours."]}}